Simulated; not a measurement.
{"formula": "Tm2Cu2In", "space_group": "P4/mbm", "property": "phonon-limited electrical resistivity", "method": {"name": "Harmonic phonons and their coupling to the electrons by linear response in r²SCAN, without spin–orbit coupling, and then the Boltzmann equation, whose result our own script scales to the converged plasma energy", "program": "our DFT code", "known_error": "In our tests it gave 0.35 to 1.6 times the measured resistivities of 37 compounds, and typically 0.85 times, but no crystal in those tests has 4f moments."}, "notes": ["The mesh of phonons stands for a supercell 13 Å wide. The electrons' smearing of 0.4 eV, with which the phonons were calculated, can hide a weak charge-density wave. For the sums over the Fermi surface, the phonons and their coupling were interpolated onto a much denser mesh.", "The resistivity that is given without an axis is the inverse of the conductivity's mean over directions, the mean free path is a mean too, and the plasma energy a root mean square.", "In our tests on 20 superconductors, λ in r²SCAN was typically 1.5 times the value inferred from experiment.", "The remaining notes are on the crystal's structure and ground state.", "Tm is calculated as trivalent, with its 4f electrons held in the core, so their moment and levels are left out. Its PAW file is pslibrary's, regenerated with an added f projector that was set by agreement with VASP."], "caution": "Some of these results are doubtful; see the notes after them.", "structure": {"cell": {"a": 7.397, "c": 3.656}, "sites": [["Tm", "4g", 0.1709, 0.6709, 0], ["Cu", "4h", 0.3791, 0.8791, 0.5], ["In", "2b", 0, 0, 0.5]], "relaxed_in": "r²SCAN", "starting_structure": "a calculated one from the Materials Project"}, "values": {"resistivity_300K_microohm_cm": 39, "resistivity_by_axis_300K_microohm_cm": {"a": 53, "c": 25}, "resistivity_rise_300K_percent_per_K": 0.35, "resistivity_77K_microohm_cm": 7.8, "resistivity_of_8nm_wire_along_best_of_three_axes_300K_microohm_cm": 29, "current_weighted_mean_free_path_300K_nm": 3.8, "drude_lifetime_300K_fs": 7.4, "electronic_thermal_conductivity_by_wiedemann_franz_300K_W_per_m_K": 19, "plasma_energy_eV": 4.1, "plasma_energy_by_axis_eV": {"a": 3.3, "c": 5.4}, "root_mean_square_fermi_speed_1e6_m_per_s": 0.4, "states_of_both_spins_at_fermi_level_per_eV_per_atom": 0.82, "electron_phonon_coupling_lambda": 0.56, "transport_electron_phonon_coupling": 0.62, "phonon_energy_below_which_half_of_the_transport_coupling_lies_meV": 11, "phonon_energy_below_which_half_of_the_resistivity_at_77K_lies_meV": 9.7}, "ground_state": {"method": "r²SCAN", "program": "our DFT code", "energy_above_hull_meV_per_atom": 0, "magnetic_order_without_4f_moments": "none"}, "notes_on_the_results": {"notes": ["The density of states is averaged over much less than 0.1 eV, and a mean over that range differs from it.", "In μΩ cm, the resistivity is 1207 times the transport coupling, λ_tr, over the square of the plasma energy in eV, times 0.98 for how fully 300 K excites the phonons, and times 0.90 for the rest: the current favours the states that scatter least, and the bands change within kT of the Fermi level. The rise with temperature and the value at 77 K are by Ziman's formula, which at 77 K lay 10 to 80% above the full Boltzmann equation in our tests.", "The wire is a square one along c, the best of three directions at right angles, whose walls scatter every electron diffusely. Wires in other directions may differ: in our two tests on cubic metals, they gave up to 7% more in NiAl, and about twice as much in ReO₃.", "The mean free path isn't scaled to the converged plasma energy, and its convergence with the mesh for the Fermi surface wasn't checked. With an eighth of the points on the mesh for the Fermi surface, the resistivity comes out within 1%, and the wire's differs by 1%. The full mesh's density of states is within 3% of the converged one. The phonons' own mesh wasn't refined. At q = (0.5, 0, 0) and q = (0.5, 0, 0.5) in the reciprocal axes of the cell that is given, where a distortion would double the primitive cell, the phonons are merely interpolated, so an instability there could be missed.", "The Fermi level lies on a narrow peak, where the density of states is 30% above its mean over about 0.2 eV either way. The smeared phonons don't feel that peak, and scattering would wash it out, so λ may be too high. The 4f moments of Tm, which would scatter the carriers too, are left out."]}, "run_times": {"this_property": ["Our DFT code, r²SCAN single point, 2 runs (10 atoms): 8 s (63 k-points) and 24 s (448 k-points) on 4 vCPUs (AMD EPYC).", "Our DFT code, r²SCAN relaxation (10 atoms, 180 k-points, 4 steps): 31 s on 4 vCPUs (AMD EPYC).", "Our DFT code, r²SCAN DFPT electron–phonon coupling with its ground state, Boltzmann resistivity and Eliashberg equations (10 atoms, 216 k-points, 8-point q-mesh, 4,096-point fine k- and q-mesh): 49 min on 60 vCPUs (Intel Xeon).", "Together these used 49 vCPU-hours."]}}